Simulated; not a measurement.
{"formula": "K2NiVS4", "space_group": "Fddd", "property": "band gap", "method": {"name": "HSE06, without phonons or spin–orbit coupling", "program": "dft", "known_error": "In our tests on 44 magnetic insulators of 3d metals, HSE06 missed the measured gap, mostly an edge of absorption, by 0.7 eV on average, and was usually too wide."}, "notes": ["HSE06 can open a false gap in a magnetic chalcogenide, pnictide or intermetallic compound of V, Cr, Fe, Co or Ni that is really a metal, or make a real gap far too wide: in one of our tests three times the measured one.", "Coordinates of k are in the reciprocal axes of the conventional cell.", "The remaining notes are on the crystal's structure and ground state.", "r²SCAN's large moments can open a gap in a chalcogenide or pnictide of Fe, Co or Ni that is really a metal, as FeSe is, though a real gap may also be over twice as wide.", "r²SCAN+rVV10 can choose the wrong magnetic order, or give one to a crystal that really has none."], "values": {"band_gap_eV": 1.88, "gap_type": "indirect", "valence_top_at": "zone-boundary point k = (0.5, 0.5, 0.5)", "conduction_bottom_at": "Γ", "least_direct_gap_eV": 2.03, "least_direct_gap_at": "zone-boundary point k = (0.5, 0.5, 0.5)", "sizes_of_the_largest_moments_within_atomic_spheres_μB": {"Ni": 0.92, "V": 0.17}}, "structure": {"origin_choice": 2, "cell": {"a": 5.319, "b": 12.81, "c": 22.253}, "sites": [["K", "16g", 0.125, 0.125, 0.3024], ["Ni", "8a", 0.125, 0.125, 0.125], ["V", "8b", 0.125, 0.125, 0.625], ["S", "32h", 0.1181, 0.2754, 0.8213]], "relaxed_in": "r²SCAN+rVV10", "starting_structure": "a calculated one from the Alexandria database"}, "ground_state": {"method": "r²SCAN+rVV10", "program": "dft", "energy_above_hull_meV_per_atom": 0, "band_gap_eV": 0.38, "magnetic_order": "antiferromagnetic"}, "run_times": {"this_property": ["HSE06 single point with band energies (16 atoms, 24 k-points, bands at 1 k-point, spin-polarised): 60 s on 16 vCPUs (Intel Xeon)."]}}